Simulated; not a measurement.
{"formula": "La5Ru19P12", "space_group": "P-62m", "property": "surface energy and work function", "of": {"face": "(1 0 -1 0)", "terminations": ["LaRu3P2, with Ru at 1.35 Å beneath it as cut", "Ru, with P at 0.52 Å beneath it as cut"]}, "method": {"name": "r²SCAN on a slab", "program": "dft", "known_error": "In our r²SCAN tests, work functions were 0.2 eV too low on average and up to 0.7 (37 faces of 16 crystals), and five elements' mean surface energies within 21% of measurement; compounds' are untested."}, "notes": ["The surface stress is rough: in our test on one face of a metal, it went from 0.8 to 1.9 N/m with the mesh and the thickness.", "The cut breaks 15.7 Ru–P (2.27 to 2.83 Å), 13.8 La–Ru (3.07 to 3.40 Å), 11.8 Ru–Ru (2.71 to 2.90 Å), 7.9 La–P (3.10 Å) and 3.9 La–La (4.01 Å) bonds per nm², for the two new faces together.", "The slab's two sides differ, so its energy and stress are their means, and any pair of numbers is in the order of the terminations.", "The slab is bare and stoichiometric. A learned potential (PET-OMat) chose its cut and starting positions, from which r²SCAN relaxed it, with its middle held. A reconstruction may have been missed, and no other thickness was tried."], "structure": {"cell": {"a": 12.625, "c": 4.026}, "sites": [["La", "2c", "1/3", "2/3", 0], ["La", "3g", 0.1832, 0, 0.5], ["Ru", "1a", 0, 0, 0], ["Ru", "3f", 0.5554, 0, 0], ["Ru", "3g", 0.7138, 0, 0.5], ["Ru", "6j", 0.1848, 0.8057, 0], ["Ru", "6k", 0.1237, 0.4919, 0.5], ["P", "3f", 0.3774, 0, 0], ["P", "3f", 0.81, 0, 0], ["P", "6k", 0.1708, 0.6965, 0.5]], "relaxed_in": "r²SCAN", "starting_structure": "a calculated one from the Materials Project", "slab": {"atoms": 36, "thickness_A": 10.9, "surface_cell": {"a": 4.03, "b": 12.63, "gamma": 90.0}}}, "values": {"mean_surface_energy_J_per_m2": 1.79, "work_function_eV": [3.65, 3.88], "mean_tensile_surface_stress_averaged_over_directions_N_per_m": 1.7, "outer_atoms_move_out_from_slab_middle_A": [{"Ru": {"least": -0.49, "greatest": 0.0}, "P": {"least": -0.34, "greatest": 0.06}, "La": 0.08}, {"Ru": -0.23}]}, "ground_state": {"method": "r²SCAN", "program": "dft", "energy_above_hull_meV_per_atom": 4, "magnetic_order": "none"}, "notes_on_the_results": {"notes": ["Another cut of this face gives 1.84 J/m², as the mean of its two sides."]}, "run_times": {"this_property": ["The learned potential PET-OMat, first guess at the structure, which DFT may not use (36 atoms): 17 s on 4 vCPUs (Intel Xeon).", "The learned potential PET-OMat, screening and relaxations of candidate slabs, 4 runs: from 73 s (at most 112 atoms, 1 face) to 4.2 min (at most 112 atoms, 6 faces) on 16 vCPUs (AMD EPYC), summing to 9.6 min.", "r²SCAN relaxation in a fixed cell (36 atoms, 27 k-points, cell with vacuum, 7 steps): 49 s on 16 vCPUs (AMD EPYC).", "r²SCAN single point, 10 runs: from 76 s (36 atoms, 70 k-points, cell with vacuum) to 11 min (108 atoms, 28 k-points, cell with vacuum) on 16 vCPUs (Intel Xeon), summing to 45 min.", "r²SCAN relaxation in a fixed cell, 5 runs (cell with vacuum): from 3.0 min (72 atoms, 18 k-points, 7 steps) to 29 min (108 atoms, 18 k-points, 8 steps) on 16 vCPUs (Intel Xeon), summing to 65 min.", "Together these used 32 vCPU-hours.", "These runs were for 6 cuts of its faces together."]}}